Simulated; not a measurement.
{"formula": "Y2AuAl8", "space_group": "P4/mmm", "property": "electric field gradients and quadrupole couplings", "method": {"name": "r²SCAN", "program": "dft", "known_error": "These runs use's own PAW data, which differ from the ground state's."}, "notes": ["The gradients are for atoms at rest. Vzz is the tensor's principal value of largest size. A coupling is the size of eQVzz/h, for the isotope's tabulated quadrupole moment Q (Stone, IAEA, INDC(NDS)-0833, 2021). A site's number counts its element's sites in the structure's order.", "Spin–orbit coupling is left out, which can move the gradients at and beside Au. In our tests it moved some heavy elements' by next to nothing, and Bi's in Bi₂Se₃ by over half."], "caution": "Some of these results are doubtful; see the notes after them.", "values": {"sites": {"Y": {"Vzz_1e21_V_per_m2": 0.64, "asymmetry": 0.0}, "Au": {"Vzz_1e21_V_per_m2": 8.83, "asymmetry": 0.0, "Vzz_axis": "along c", "isotope": "197Au", "quadrupole_coupling_size_MHz": 117, "highest_NQR_line_MHz": 58.4}, "Al1": {"Vzz_1e21_V_per_m2": 2.83, "asymmetry": 0.02, "isotope": "27Al", "quadrupole_coupling_size_MHz": 10.0, "highest_NQR_line_MHz": 3.01}, "Al2": {"Vzz_1e21_V_per_m2": 1.7, "asymmetry": 0.0, "isotope": "27Al", "quadrupole_coupling_size_MHz": 6.03, "highest_NQR_line_MHz": 1.81}, "Al3": {"Vzz_1e21_V_per_m2": 2.63, "asymmetry": 0.12, "isotope": "27Al", "quadrupole_coupling_size_MHz": 9.33, "highest_NQR_line_MHz": 2.79}}}, "structure": {"cell": {"a": 4.31, "c": 11.207}, "sites": [["Y", "2g", 0, 0, 0.3149], ["Au", "1a", 0, 0, 0], ["Al", "2e", 0, 0.5, 0.5], ["Al", "2h", 0.5, 0.5, 0.3054], ["Al", "4i", 0, 0.5, 0.1302]], "relaxed_in": "r²SCAN", "starting_structure": "a calculated one from the Alexandria database"}, "ground_state": {"method": "r²SCAN", "program": "dft", "energy_above_hull_meV_per_atom": 78, "magnetic_order": "none"}, "notes_on_the_results": {"notes": ["At Au, a coarser mesh of k-points changes the gradient by 8%.", "By Löwdin's projections in the DFT code, Au's d orbitals hold 9.48 electrons, and dxy + dx²−y² − (dxz + dyz)/2 − dz² is −0.01, with z along the axis of Vzz. These counts move charge from anions to cations, so they compare only between sites with like neighbours, and to about 0.03 electron. A positive imbalance makes Vzz more positive, but uneven p orbitals, which aren't counted, often outweigh it.", "The gradient at Au is less sure than the known error says. Those of linear gold(I) were 11 to 38% too small, and those of square-planar gold(III) up to 1.9 mm/s off, most of all where the measured one is near zero.", "At Y, Al1, Al2 and Al3, a coarser mesh of k-points may change the gradient by up to a quarter, or by 0.04 × 10²¹ V/m² where it is small."]}, "run_times": {"this_property": ["r²SCAN single point with electric field gradients (11 atoms, 968 k-points): 20 s on 4 vCPUs (Intel Xeon).", "r²SCAN single point with electric field gradients on a coarser k-mesh as a check (11 atoms, 384 k-points): 14 s on 4 vCPUs (Intel Xeon).", "r²SCAN single point (11 atoms, 384 k-points): 12 s on 4 vCPUs (AMD EPYC).", "Together these used 3.1 vCPU-minutes."]}}